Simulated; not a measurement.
{"formula": "Y2Mo4O15", "space_group": "P2_1/c", "property": "point defect", "of": {"defect": "interstitial H"}, "method": {"name": "r²SCAN supercell at one k-point, searched from several starting structures in PBEsol, corrected for its size, and set against HSE06's band edges", "program": "VASP 6.6.1, with our DFT code for the band edges and the permittivity, and pydefect 0.10.1 for the correction"}, "notes": ["Charges from +1 to −1 were calculated, in a supercell of 84 atoms whose images lie 11.0 Å apart. There, at one mean-value k-point, away from Γ, VASP relaxed eleven defect structures with PBEsol, and then, with r²SCAN, the best at each charge that the defect held. A relaxation stops, often at its first step in the second functional, once it is predicted to gain under 4 meV more in the first or 8 meV in the second, and that gain is counted. One that runs out of steps may have up to 50 meV left. The size correction (after Kumagai and Oba) uses a static permittivity of 8.0 to 9.1 by axis.", "Only its likeliest places were calculated, so a lower one may have been missed. Only the nearest neighbours are listed, so longer bonds may be left out. In such a compound of Mo, HSE06's gap may be too wide as well as too narrow, and the levels' depths err with it. The edges' error also passes into the formation energies of charged states, and of those with a shallow or localised carrier.", "The remaining notes are on the crystal's structure and ground state.", "In a wide-gap oxide of Ti, V, Nb, Ta, Mo or W, the gap in r²SCAN is typically 0 to 15% below the measured edge of absorption, by our tests."], "values": {"host_band_gap_eV": 4.8, "stable_charges": [1, 0], "further_charges_may_be_stable": true, "transition_levels": [{"charges": "+1/0", "above_valence_band_eV": 2.94, "below_conduction_band_eV": 1.86, "kind": "electron localised at the defect"}], "formation_energy_with_fermi_level_at_valence_band_top_eV": {"+1": -2.44, "0": 0.5, "-1": 5.9}, "formation_energy_with_fermi_level_in_mid_gap_eV": -0.05, "growth_for_these_energies": {"favours_the_defect": "most", "chemical_potentials_from_elements_at_0_K_eV": {"H": -0.73}, "in_equilibrium_with": ["solid Y₂Mo₃O₁₂ (structure by analogy)", "solid H₂O from the Materials Project", "solid Mo₄O₁₁ from OQMD"]}, "unpaired_electrons": {"+1": 0, "0": 1}, "capture_of_a_carrier": {"charge_before": 0, "captures": "hole", "zero_phonon_line_eV": 2.94, "relaxation_energy_eV": 1.13, "mean_phonon_energy_meV": 87, "huang_rhys_factor": 13.0, "classical_barrier_to_nonradiative_capture_eV": 0.72, "emission_peak_if_radiative_eV": 1.81, "emission_width_at_300_K_eV": 0.76}}, "structure": {"cell": {"a": 6.818, "b": 9.605, "c": 10.587, "beta": 105.27}, "sites": [["Y", "4e", 0.2892, 0.0231, 0.7246], ["Mo", "4e", 0.1196, 0.0962, 0.1551], ["Mo", "4e", 0.4195, 0.7435, 0.9893], ["O", "2a", 0, 0, 0], ["O", "4e", 0.0523, 0.0292, 0.2914], ["O", "4e", 0.1108, 0.2227, 0.6461], ["O", "4e", 0.2557, 0.6352, 0.3843], ["O", "4e", 0.2814, 0.6529, 0.0821], ["O", "4e", 0.3767, 0.0567, 0.1812], ["O", "4e", 0.3802, 0.168, 0.9006], ["O", "4e", 0.4791, 0.1266, 0.6039]], "relaxed_in": "r²SCAN", "starting_structure": "a measured one from the Crystallography Open Database"}, "ground_state": {"method": "r²SCAN", "program": "our DFT code", "energy_above_hull_meV_per_atom": 0, "magnetic_order": "none"}, "notes_on_the_results": {"notes": ["Aligned by the mean electrostatic potential, HSE06's valence-band top lies 0.69 eV below r²SCAN's, and its conduction-band bottom 0.35 eV above r²SCAN's, whose gap is 3.76 eV with the supercell's settings. Unless it is said below, a deep level stays put while those edges move, so its depth changes by that edge's shift.", "At the level (+1/0) the electron is localised on a single Mo (one with 4 O neighbours). Its energy is taken from the orbital that it fills, in the distorted cell with that orbital empty, since r²SCAN would spread it out, and moves with the conduction-band bottom from r²SCAN to HSE06. It isn't known whether the defect can turn negative, since no starting structure put a second electron into the first one's distortion.", "At a charge of +1, it has 1 O at 1.03 Å. At a charge of 0 the defect has the localised electron. 68% of its orbital is on one Mo, with 6% on one O nearby. The Mo's 4 bonds to O, of 1.73 to 1.84 Å, lengthen by between 0.01 and 0.16 Å. A bond breaks between one H and one O, which part from 1.03 to 1.81 Å.", "At a charge of −1 it or the atoms near it can rearrange, but the best such structure that was found misses being stable by 0.61 eV where it comes nearest: it has 1 Mo at 1.78 Å and 1 Y at 2.30 Å.", "From H₂ gas at 1000 K and 1 bar, whatever else that would form, H⁺ costs −2.47 eV with the Fermi level at the valence-band top.", "At a charge of 0 the defect can capture a hole from the valence-band top, which frees 2.94 eV. The atoms then move, by 3.2 amu^½ Å in mass-weighted distance, and give 1.13 eV to phonons, so the emission peaks at 1.81 eV. Of that relaxation, 0.30 eV is the correction for the cell's size, mostly for the ions' polarisation beyond it. The motion and its forces are only those within the cell. By the forces that set off that motion, the phonons' mean energy is 87 meV, and so the Huang–Rhys factor is 13. That makes the band 0.74 eV wide at half its height in the cold, and 0.76 eV at 300 K. The two states' parabolas cross 0.72 eV up, which is the classical barrier to capture without light. Any error in HSE06's gap passes into these energies. Stiff modes rule the phonons' mean energy, so the Huang–Rhys factor is a lower bound. The hole is taken from its band's edge, though by this method it first traps itself in this crystal, by 0.76 eV, which would lower the zero-phonon line by as much. In our tests in GaN, this method's emission peaks were 0.15 to 0.9 eV too low.", "By this method an electron also traps itself in the perfect crystal, by 0.68 eV, so no more than the rest of its depth binds it to the defect.", "H₂ and O₂ are taken as no richer than at 1000 K and 1 bar, and all else is at 0 K. Steam and hydrogen's other gaseous compounds are counted only as solids at 0 K, so in a crystal that hydrogen reduces easily the true formation energy is higher. With the Fermi level less than 2.44 eV above the valence-band top its energy is below zero, so it would form until it had pushed the Fermi level back."], "on_the_method": {"known_error": "This sort of defect wasn't checked systematically, but donors' levels deeper than 0.1 eV were 0.4 eV from measured ones on average, and anion vacancies' 0.6 eV; formation energies were 0.5 eV off for Schottky and Frenkel pairs, nearly all in halides, and a like calculation of neutral oxygen vacancies was 0.8 eV off."}}, "run_times": {"this_property": ["Our DFT code, r²SCAN single point (42 atoms, 20 k-points): 65 s on 4 vCPUs (Intel Xeon Platinum 8259CL).", "Our DFT code, HSE06 single point with band energies (42 atoms, 12 k-points, bands at 2 k-points): 2.4 min on 32 vCPUs (AMD EPYC).", "Our DFT code, r²SCAN single point with band energies (42 atoms, 36 k-points, bands at 4 k-points): 15 s on 16 vCPUs (AMD EPYC).", "Our DFT code, r²SCAN DFPT Γ-point phonons, permittivity and Born charges with their ground state (42 atoms, 20 k-points, further k-points of its own for the field's response): 2.8 min on 16 vCPUs (AMD EPYC).", "pydefect, finite-size charge corrections, 19 runs: 2 to 3 s each on 4 vCPUs (AMD EPYC), summing to 53 s.", "Its runs, timed or not, include those on the perfect crystal, and any on an element, but not those behind its hull of competing phases."]}}